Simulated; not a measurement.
{"property": "core-level binding energies and their shifts (XPS)", "surface": "amorphous Al₂O₃ with 7.2 OH per nm²", "species": "HfI4 (hafnium tetraiodide), adsorbed whole. Its Hf is bonded to 3 O of the surface; 1 of its I is bonded to 1 Al of the surface. It accepts 1 hydrogen bond. Within the slab 1 O–H bond opened and 1 O–H bond formed.", "structure_from": "r²SCAN+rVV10 in our DFT code relaxed it, after a search with a learned potential. It's a structure in which the adsorbate stays whole, but not the lowest. In that functional it lies at -2.28 eV from the clean slab and the free adsorbate.", "series": ["Core levels after adsorption of compounds of Hf on amorphous Al₂O₃ with 7.2 OH per nm², changing the ligands", "Core levels after adsorption of the compounds MI4 on amorphous Al₂O₃ with 7.2 OH per nm², changing the central atom M", "Core levels after adsorption of HfI4 on hydroxylated amorphous oxides, changing the oxide"], "slab": "The slab was cut from a glass that the learned potential PET-MAD-S 1.6 quenched from the melt, and that r²SCAN+rVV10 relaxed to zero stress. Its lower part is held, and carries three split water molecules. That potential placed the water, and annealed the slab, and r²SCAN+rVV10 then chose among several forms. Here its cell has 36 Al, 61 O, 14 H, Hf and 4 I in all, on 1.11 nm², which makes 0.90 of the added species per nm². This is one patch of 1.1 nm² of one glass, whose sites differ from each other and from other patches'. The clean face is metastable, as a rearranged form of a slab of 111 atoms lies about 1.0 eV lower in r²SCAN+rVV10.", "definition": "A binding energy is the energy that takes one electron out of that atom's core shell, with the other electrons relaxed and the nuclei held, as in the main line of an X-ray photoelectron spectrum (XPS). It counts from the clean face's vacuum level, with the substrate's own lines held where they are on the clean face, as spectra are aligned in practice. A measured spectrum counts from the sample's Fermi level, and so lies several eV lower, so it's the distances between the lines here, the substrate's included, that compare with one. A shift is this line less the other, so that a positive one is a higher binding energy. Its initial-state part is the change in the depth of the shell's Kohn–Sham level without a hole, and its final-state part is the rest, which is negative where the hole is better screened. Satellites, multiplets and vibrations are left out.", "method": "Plane-wave PAW DFT in VASP 6.6.1, in r²SCAN, HSE06 and PBEsol, all on that one structure, with a cutoff of 450 eV, real-space projectors, Gaussian smearing of 0.05 eV, the Γ point, and the Coulomb kernel cut off across the vacuum. The PAW files are Al_GW, O, H, Hf_sv_GW and I. Each energy is the difference of two self-consistent total energies, with and without the hole (ΔSCF). The hole is spherical and has no spin, and the rest of the core is frozen. The runs have no spin. The electron leaves the slab. Our own classical correction turns the thin slab, with a hole in every cell, into a thick solid with one hole. It treats the hole as a charge in a layered dielectric (after Komsa and Pasquarello, Phys. Rev. Lett. 110, 095505, 2013), whose permittivity is the slab's own answer to a field in r²SCAN. With a hole the bands' fillings are held, with few or no empty bands, so VASP's warnings of too few bands and of their order are expected. The energy is minimised until a step gains under 3 meV, or for at most 16 steps (twice, if those still gain over 30), in PBEsol from the ground state's orbitals, and then in each other functional from the last one's. That aims at the state which grows out of the ground state, though where the hole pulls an empty level down, electrons can drift into it. Charges are Bader's, from critic2, and count the hole's own. They're only a rough guide to a shift, since a hole makes its atom's basin swell, and the border between two atoms of one element moves easily. So a species' gain of Bader electrons overstates what the hole draws from the slab, most of all where its atom is bonded to the surface. A bond here is a distance within about 0.4 Å of the sum of two covalent radii.", "scale": "The calculation gives only differences, so each functional is made to match one measured line of each element, which no shift depends on: Hf 4f7/2 at 14.2 eV from the Fermi level in hafnium (as given by the X-Ray Data Booklet), with HSE06 made to match r²SCAN on HfCl4 gas instead; I 3d5/2 at 627.56 eV in HI gas (as given by Beach, 1985); O 1s at 539.9 eV in H2O gas (as given by Ozaki et al., 2016); Al 2p3/2 at 72.7 eV from the Fermi level in aluminium (as given by Preobrajenski et al., 2021), with HSE06 made to match r²SCAN on AlCl3 gas instead. ", "known_errors": "Our lab check was on OH, water and small molecules on oxides, half of them on TiO₂. r²SCAN missed 14 measured shifts between two lines of one element in one sample by 0.30 eV on average, or 11% of their mean size (HSE06 by 0.31 eV and PBEsol by 0.29 eV), and by 1.1 at most, and had the right sign in 14 of the 14 of 0.2 eV or more. It missed 4 distances between lines of unlike elements by 0.34 eV on average, or 0.16% (HSE06 by 0.26 eV and PBEsol by 0.53 eV), and by 0.5 at most. That met our own marks. It had no case like this one, with such a species on this sort of substrate, so these values' errors may be larger. A transition metal's own line in a compound is less sure: r²SCAN missed 6 measured shifts of Ti, Cr, Fe and Co between gases by 0.45 eV on average, or 18% (HSE06 by 0.30 eV). The scale of Hf and Al is set in a metallic crystal, and carries over to other materials less well. On such scales r²SCAN's binding energies of gases were off from measurements by -0.1 to +0.1 eV for Sn, -1.2 to -0.3 eV for Ti, -1.1 to -0.3 eV for Cr, +0.3 to +0.4 eV for Fe and +0.2 to +0.9 eV for Co (at most 0.3%), and no other element was tested. A distance between such a line and another element's has that error too, and shifts between like compounds should be surer. On the molecules by which we chose the PAW files, r²SCAN's shifts differed on average from those of all-electron PySCF, whose whole core relaxes, by 0.04 eV for Hf (2%; 3 molecules; 0.25 eV in the final-state part alone), 0.05 eV for I (1%; 3 molecules; 0.32 eV in the final-state part alone), 0.03 eV for O (2%; 8 molecules; 0.05 eV in the final-state part alone) and 0.15 eV for Al (6%; 6 molecules; 0.09 eV in the final-state part alone). In tests on a few insulators and semiconductors, a line moved by 0.03 eV on average and 0.16 at most with the holes twice as far apart, at the same coverage (21 holes, in PBEsol); by 0.03 eV on average and 0.10 at most with a thicker slab (9 holes, in PBEsol); by 0.01 eV on average and 0.08 at most with a finer k-mesh (15 holes, in PBEsol); by 0.03 eV on average and 0.13 at most with a cutoff of 600 eV and exact projectors (9 holes, in r²SCAN). Between our thin slabs of one compound, the distance of the substrate's own lines from each other varies by up to about 0.4 eV (0.7 in SrTiO₃). No shift of a surface species from a free molecule was checked against measurements, and such a one also has the error of the face's vacuum level. The lines are for this coverage, and include the field of the species in the other cells. In three PBEsol tests outside metals, a quarter of the coverage moved a line by 0.14 to 0.37 eV, or 14 to 27% of the species' change to the vacuum level. A line also depends on its structure: bonds 0.02 Å shorter moved one molecule's Hf 4f by 0.22 eV.", "not_calculated": "The lines of 2 further sorts of atom in or beside the species.", "substrate": {"about": "Its own lines are of a hole on one atom near the clean slab's middle, which is only 5 Å under its outermost atoms, moved by their initial-state shifts to the mean of that element's atoms there.", "binding_energy_eV": {"Al 2p3/2": {"r²SCAN": 79.2, "HSE06": 79.16, "PBEsol": 78.93}, "O 1s": {"r²SCAN": 536.03, "HSE06": 535.99, "PBEsol": 536.04}}, "standard_deviation_of_those_atoms'_levels_in_r²SCAN_eV": {"Al": 0.38, "O": 0.44}, "electronic_permittivity_in_the_slab's_middle_in_r²SCAN": 2.8, "change_of_the_vacuum_level_from_the_clean_face's_in_r²SCAN_eV": 1.74}, "lines": [{"line": "Hf 4f7/2", "atom": "Hf1", "which_is": "Hf in HfI4, bonded to 4 I, and to 3 O of the surface", "atoms_like_it_with_itself": 1, "bond_lengths_ang": {"I": [2.8, 2.85, 2.92, 2.93], "surface O": [2.16, 2.32, 2.42]}, "height_over_the_clean_face's_outermost_heavy_atom_ang": 0.3, "binding_energy_eV": {"r²SCAN": 21.8, "HSE06": 21.85, "PBEsol": 21.42}, "shifts": [{"from": "free HfI4's Hf bonded to 4 I", "eV": {"r²SCAN": -1.49, "HSE06": -1.49, "PBEsol": -1.53}, "initial-state_part_in_r²SCAN_eV": -0.81, "final-state_part_in_r²SCAN_eV": -0.68}], "in_r²SCAN": {"bader_charge_without_and_with_the_hole_e": [2.29, 2.1], "species'_gain_of_bader_electrons_with_the_hole": 0.3, "correction_for_the_hole's_images_already_included_eV": 3.1}}, {"line": "I 3d5/2", "atom": "I2", "which_is": "I in HfI4, bonded to Hf, and to Al of the surface", "atoms_like_it_with_itself": 1, "bond_lengths_ang": {"Hf": [2.92], "surface Al": [2.81]}, "height_over_the_clean_face's_outermost_heavy_atom_ang": 0.7, "binding_energy_eV": {"r²SCAN": 623.96, "HSE06": 624.0, "PBEsol": 624.01}, "shifts": [{"from": "free HfI4's I bonded to Hf", "eV": {"r²SCAN": -2.34, "HSE06": -2.35, "PBEsol": -2.31}, "initial-state_part_in_r²SCAN_eV": -1.58, "final-state_part_in_r²SCAN_eV": -0.76}], "in_r²SCAN": {"bader_charge_without_and_with_the_hole_e": [-0.62, 0.06], "species'_gain_of_bader_electrons_with_the_hole": 0.16, "correction_for_the_hole's_images_already_included_eV": 3.05}}, {"line": "I 3d5/2", "atom": "I3", "which_is": "I in HfI4, bonded to Hf", "atoms_like_it_with_itself": 3, "bond_lengths_ang": {"Hf": [2.8]}, "height_over_the_clean_face's_outermost_heavy_atom_ang": 2.9, "binding_energy_eV": {"r²SCAN": 623.3, "HSE06": 623.34, "PBEsol": 623.42}, "shifts": [{"from": "free HfI4's I bonded to Hf", "eV": {"r²SCAN": -2.99, "HSE06": -3.01, "PBEsol": -2.9}, "initial-state_part_in_r²SCAN_eV": -2.18, "final-state_part_in_r²SCAN_eV": -0.81}], "in_r²SCAN": {"bader_charge_without_and_with_the_hole_e": [-0.53, 0.12], "species'_gain_of_bader_electrons_with_the_hole": 0.18, "range_of_the_like_atoms'_initial-state_shifts_from_this_one_eV": [-0.14, 0.32], "correction_for_the_hole's_images_already_included_eV": 3.21}}, {"line": "O 1s", "atom": "O4", "which_is": "surface O bonded to H and 2 Al, and to Hf of the species", "atoms_like_it_with_itself": 1, "bond_lengths_ang": {"H": [1.0], "Al": [1.89, 1.92], "species Hf": [2.42]}, "hydrogen_bonds": ["donated to O, 1.77 Å from the H"], "height_over_the_clean_face's_outermost_heavy_atom_ang": -1.3, "binding_energy_eV": {"r²SCAN": 537.19, "HSE06": 537.17, "PBEsol": 537.14}, "shifts": [{"from": "the substrate's own line", "eV": {"r²SCAN": 1.16, "HSE06": 1.17, "PBEsol": 1.1}, "initial-state_part_in_r²SCAN_eV": 1.18, "final-state_part_in_r²SCAN_eV": -0.02}], "in_r²SCAN": {"bader_charge_without_and_with_the_hole_e": [-1.55, -0.97], "correction_for_the_hole's_images_already_included_eV": 2.96}}, {"line": "Al 2p3/2", "atom": "Al5", "which_is": "surface Al bonded to 5 O, and to I of the species", "atoms_like_it_with_itself": 1, "bond_lengths_ang": {"O": [1.84, 1.86, 1.88, 1.92, 2.03], "species I": [2.81]}, "height_over_the_clean_face's_outermost_heavy_atom_ang": -2.0, "binding_energy_eV": {"r²SCAN": 79.59, "HSE06": 79.56, "PBEsol": 79.28}, "shifts": [{"from": "the substrate's own line", "eV": {"r²SCAN": 0.39, "HSE06": 0.41, "PBEsol": 0.35}, "initial-state_part_in_r²SCAN_eV": 0.67, "final-state_part_in_r²SCAN_eV": -0.28}], "in_r²SCAN": {"bader_charge_without_and_with_the_hole_e": [2.49, 2.77], "correction_for_the_hole's_images_already_included_eV": 2.92}}, {"line": "O 1s", "atom": "O6", "which_is": "surface O bonded to H and 2 Al", "atoms_like_it_with_itself": 1, "bond_lengths_ang": {"H": [0.99], "Al": [1.77, 1.79]}, "hydrogen_bonds": ["donated to O, 1.77 Å from the H"], "height_over_the_clean_face's_outermost_heavy_atom_ang": -2.6, "binding_energy_eV": {"r²SCAN": 537.69, "HSE06": 537.68, "PBEsol": 537.6}, "shifts": [{"from": "the substrate's own line", "eV": {"r²SCAN": 1.66, "HSE06": 1.69, "PBEsol": 1.56}, "initial-state_part_in_r²SCAN_eV": 1.19, "final-state_part_in_r²SCAN_eV": 0.47}], "in_r²SCAN": {"bader_charge_without_and_with_the_hole_e": [-1.55, -0.94], "correction_for_the_hole's_images_already_included_eV": 2.88}}, {"line": "O 1s", "atom": "O7", "which_is": "surface O bonded to 3 Al, and to Hf of the species", "atoms_like_it_with_itself": 1, "bond_lengths_ang": {"Al": [1.86, 1.86, 2.01], "species Hf": [2.32]}, "height_over_the_clean_face's_outermost_heavy_atom_ang": -1.7, "binding_energy_eV": {"r²SCAN": 535.9, "HSE06": 535.88, "PBEsol": 535.96}, "shifts": [{"from": "the substrate's own line", "eV": {"r²SCAN": -0.13, "HSE06": -0.11, "PBEsol": -0.08}, "initial-state_part_in_r²SCAN_eV": 0.25, "final-state_part_in_r²SCAN_eV": -0.38}], "in_r²SCAN": {"bader_charge_without_and_with_the_hole_e": [-1.6, -0.94], "correction_for_the_hole's_images_already_included_eV": 2.94}}], "agreement_of_the_functionals": {"shifts_whose_sign_they_agree_on": 6, "shifts_whose_sign_they_disagree_on": 0, "other_shifts_within_0.1_eV_of_zero_in_one_or_more": 1, "their_mean_span": "0.07 eV, or 5% of the shifts' mean size"}, "clean_face's_top_atoms'_binding_energies_in_r²SCAN_eV": ["O bonded to H and 2 Al, 1.3 Å deep: 537.32", "O bonded to H and 2 Al, 2.4 Å deep: 537.54", "Al bonded to 5 O, 1.4 Å deep: 79.40", "Al bonded to 5 O, 3.2 Å deep: 79.84", "O bonded to H and Al, 0.0 Å deep: 536.31", "O bonded to H and Al, 0.5 Å deep: 537.19", "O bonded to H and 3 Al, 2.9 Å deep: 537.35", "Al bonded to 6 O, 2.8 Å deep: 79.67", "O bonded to 3 Al, 2.8 Å deep: 535.97", "O bonded to 3 Al, 2.8 Å deep: 536.76", "Al bonded to 4 O, 3.0 Å deep: 79.31", "O bonded to 2 Al, 2.5 Å deep: 535.84"], "structure": {"about": "In Å, with z along the outward normal. The atoms with lines are numbered, and the rest of the species and the slab's nearest atoms follow.", "cell_ang": [[10.363, 0.0, 0.0], [-0.074, 10.699, 0.0], [0.0, 0.0, 25.0]], "atoms": ["Hf1 0.00 0.00 0.00", "I2 -2.85 0.48 0.38", "I3 -0.10 -1.10 2.57", "O4 -0.63 1.70 -1.59", "Al5 -2.06 0.65 -2.31", "O6 3.38 -1.32 -2.93", "O7 -0.89 -0.76 -2.00", "I 0.51 2.54 1.38", "I 2.85 0.04 -0.04", "H 2.48 -1.69 -2.72", "H -0.91 2.57 -1.19", "Al 4.30 -2.49 -3.89", "Al 3.01 0.40 -3.21", "O -3.57 -0.31 -2.75", "Al -0.46 -2.56 -1.91", "O -3.11 2.14 -2.78", "Al 0.35 1.99 -3.18", "Al 0.02 -0.69 -3.80", "O -1.02 0.88 -4.03", "O 0.33 -2.10 -0.37", "O 0.84 -2.16 -3.21", "H -0.85 4.23 0.03", "Al -4.46 1.14 -3.28", "O 3.04 -3.59 -4.29", "H 1.62 3.13 -1.48", "O 1.28 0.45 -3.09", "H 0.62 -2.62 0.39", "O -1.86 -1.91 -4.28", "O 5.32 -1.46 -4.87", "O -0.78 3.55 -3.64", "O -1.32 4.26 -0.82", "O 1.75 2.96 -2.43", "O 3.24 0.63 -4.99"]}, "run_times": ["the ground state of a slab in VASP, in PBEsol and then r²SCAN and then HSE06, with its answer to a field (116 atoms): 1,480 s on 16 vCPUs (AMD EPYC).", "a core hole of a slab in VASP, in PBEsol and then r²SCAN and then HSE06, 7 runs (116 atoms): 458 to 923 s each on 16 vCPUs (AMD EPYC, Intel Xeon)."]}